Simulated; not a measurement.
{"formula": "Ba3CoTa2O9", "space_group": "P-3m1", "property": "band gap and magnetic moments under pressure", "method": {"name": "r²SCAN+U (U = 2.3 eV on Co), from cells of slightly less and more volume with the shape and atoms relaxed, at 0 K", "program": "dft", "known_error": "In our tests of r²SCAN on nine mostly stiff crystals without moments, the gap's dE/d ln V was on average 1.0 eV from the measured one and its dE/dP 7 meV per GPa, though a soft crystal's error per GPa can be many times that, and those tests say nothing of a magnet's slopes."}, "notes": ["The slopes leave out spin–orbit coupling, which can change them.", "The remaining notes are on the crystal's structure and ground state.", "In our tests on oxides, the gap in r²SCAN with a U missed measured ones by 0.5 eV on average, and was about as often too wide as too narrow.", "r²SCAN+U can choose the wrong magnetic order, or give one to a crystal that really has none."], "caution": "The crystal's structure or ground state is in some doubt; see the notes after the results.", "values": {"gap_slope_with_pressure_meV_per_GPa": -28.7, "gap_slope_with_log_volume_eV": 4.35, "least_direct_gap_slope_with_log_volume_eV": 4.0, "log_moment_slope_with_log_volume": -0.03, "hydrostatic_bulk_modulus_GPa": 151}, "structure": {"cell": {"a": 5.781, "c": 7.12}, "sites": [["Ba", "1a", 0, 0, 0], ["Ba", "2d", "1/3", "2/3", 0.3386], ["Co", "1b", 0, 0, 0.5], ["Ta", "2d", "1/3", "2/3", 0.8245], ["O", "3e", 0.5, 0, 0], ["O", "6i", 0.1724, 0.8276, 0.6763]], "relaxed_in": "r²SCAN+U (U = 2.3 eV on Co)", "starting_structure": "a calculated one from the Materials Project"}, "ground_state": {"method": "r²SCAN+U", "program": "dft", "energy_above_hull_meV_per_atom": 0, "band_gap_eV": 2.91, "band_gap_with_spin_orbit_eV": 2.89, "magnetic_order": "antiferromagnetic", "kind_of_order_is_decided_in_this_method": false}, "notes_on_the_results": {"notes": ["With 2% less and more volume (steps of 0.02 in ln V), and the shape and atoms relaxed, in the same magnetic order, the pressure changes by +3.18 and −2.88 GPa, which is a bulk modulus of 151 GPa. Each 1% of volume changes a by 0.34% and c by 0.32%.", "The r²SCAN+U gap changes by −91 meV when squeezed and by +83 meV when stretched, so dE/d ln V is 4.35 eV and dE/dP is −28.7 meV per GPa.", "The least direct gap changes by −84 meV when squeezed and by +76 meV when stretched, so its dE/d ln V is 4.00 eV and its dE/dP is −26.4 meV per GPa.", "The integral of the spin density's size, which is 0.20 μB per atom, changes by +0.07% when squeezed and by −0.07% when stretched, so d ln m/d ln V is −0.03.", "The remaining notes are on the crystal's structure and ground state.", "The magnetic order is undecided, since the lowest states are too close to rank with confidence.", "The gap depends on the order: in r²SCAN+U and on the same k-points, another state, with a net moment of 3.0 μB per formula unit, has a gap that is 0.31 eV narrower."]}, "run_times": {"this_property": ["r²SCAN+U relaxation in a fixed cell, 7 runs (30 atoms, 96 k-points, spin-polarised): from 46 s (2 steps) to 72 s (4 steps) on 16 vCPUs (AMD EPYC), summing to 7.0 min.", "r²SCAN+U single point with band energies, 3 runs (30 atoms, 96 k-points, bands at 33 k-points, spin-polarised): 30 to 33 s each on 16 vCPUs (AMD EPYC), summing to 94 s.", "Together these used 2.3 vCPU-hours."]}}